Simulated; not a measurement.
{"formula": "Ba2Sr5Ca2", "space_group": "C2/m", "property": "electric field gradients and quadrupole couplings", "method": {"name": "r²SCAN", "program": "dft", "known_error": "In our tests on 74 crystals, none a known magnet or with a U, 83 quadrupole couplings lay typically 10% from the measured ones, but small ones can be far off, and in four salts with nearly degenerate d orbitals Fe's Mössbauer splittings were mostly 1.6 to 3 times too large."}, "notes": ["The gradients are for atoms at rest. Vzz is the tensor's principal value of largest size. A coupling is the size of eQVzz/h, for the isotope's tabulated quadrupole moment Q (Stone, IAEA, INDC(NDS)-0833, 2021). A site's number counts its element's sites in the structure's order.", "The gradients are those of the magnetic state, whose order, uneven filling of the orbitals or slight distortion can give a site a gradient or an asymmetry that the structure's symmetry forbids. Where it makes a site's atoms differ, the largest is given. An NQR line leaves out the hyperfine field of that order, which would split it."], "caution": "Some of these results are doubtful; see the notes after them.", "values": {"sites": {"Ba": {"Vzz_1e21_V_per_m2": 3.57, "asymmetry": 0.83, "Vzz_axis": "along b", "isotope": "137Ba", "quadrupole_coupling_size_MHz": 20.4, "highest_NQR_line_MHz": 11.3}, "Sr1": {"Vzz_1e21_V_per_m2": null}, "Sr2": {"Vzz_1e21_V_per_m2": null}, "Sr3": {"Vzz_1e21_V_per_m2": null}, "Ca": {"Vzz_1e21_V_per_m2": null}}}, "structure": {"cell": {"a": 20.107, "b": 4.174, "c": 12.422, "beta": 102.39}, "sites": [["Ba", "4i", 0.4949, 0, 0.3162], ["Sr", "2a", 0, 0, 0], ["Sr", "4i", 0.1677, 0, 0.5552], ["Sr", "4i", 0.1763, 0, 0.2221], ["Ca", "4i", 0.1768, 0, 0.8921]], "relaxed_in": "r²SCAN", "starting_structure": "a calculated one from the Alexandria database"}, "ground_state": {"method": "r²SCAN", "program": "dft", "energy_above_hull_meV_per_atom": 61, "magnetic_order": "antiferromagnetic"}, "notes_on_the_results": {"notes": ["In 10²¹ V/m², Vzz comes out as +1.73 (asymmetry 0.83) at Sr1, −0.47 (asymmetry 0.65) at Sr2, −1.24 (asymmetry 0.98) at Sr3 and +0.65 (asymmetry 0.19) at Ca. That isn't given as a value, since it changes much with the k-points.", "At Ba, a coarser mesh of k-points changes the gradient by 20%.", "Where the asymmetry is near 1, Vzz's sign and axis say little.", "The remaining notes are on the crystal's structure and ground state.", "Only some starts reach its moments, and DFT often gives such a metal moments that the real one lacks, so this one's may not be real."]}, "run_times": {"this_property": ["r²SCAN single point with electric field gradients, with its SCF unconverged, 2 runs (18 atoms, 216 k-points, spin-polarised): 14 to 21 min each on 16 vCPUs (AMD EPYC).", "r²SCAN single point with electric field gradients (18 atoms, 216 k-points, spin-polarised): 32 min on 32 vCPUs (AMD EPYC).", "r²SCAN single point with electric field gradients (18 atoms, 96 k-points, spin-polarised): 71 min on 16 vCPUs (AMD EPYC).", "Together these used 46 vCPU-hours."]}}